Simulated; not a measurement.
{"formula": "Tl3Pu2TiTe6", "space_group": "C2/m", "property": "effective masses", "method": {"name": "r²SCAN+rVV10 without spin–orbit coupling or phonons, as the bare bands' conductivity masses, averaged over each edge's carriers at 300 K", "program": "The DFT code and BoltzTraP2 26.3.1", "known_error": "We have no test on magnets or on bands as narrow as its electrons', whose masses depend strongly on the functional, and whose real carriers often hop as small polarons."}, "notes": ["A carrier's mass is the harmonic mean over directions.", "The distance to the next band is the least at one k-point, among the states within 0.1 eV of the edge.", "A density-of-states mass is that of one band with both spins which would hold as many carriers.", "The moments are held in their order, which a real crystal may have lost at 300 K. Another order, even of nearly the same energy, can halve or double a heavy mass.", "In reality an actinide's 5f bands are much changed by spin–orbit coupling and by correlation, which are left out, so the figures for any edge that is made of them are only a rough guide.", "Coordinates of k are in the reciprocal axes of the conventional cell.", "The remaining notes are on the crystal's structure and ground state.", "A partly filled 5f shell has several states in r²SCAN, and a calculation can end in one that is up to 0.1 eV per atom above the lowest, with another gap and another ranking of the magnetic orders.", "r²SCAN+rVV10 can choose the wrong magnetic order, or give one to a crystal that really has none."], "caution": "Some of these results are doubtful; see the notes after them.", "structure": {"cell": {"a": 7.581, "b": 13.209, "c": 8.398, "beta": 107.92}, "sites": [["Tl", "2a", 0, 0, 0], ["Tl", "4g", 0, 0.3231, 0], ["Pu", "4h", 0, 0.1634, 0.5], ["Ti", "2d", 0, 0.5, 0.5], ["Te", "4i", 0.264, 0, 0.7204], ["Te", "8j", 0.2228, 0.3454, 0.7074]], "relaxed_in": "r²SCAN+rVV10", "starting_structure": "a calculated one from the Alexandria database"}, "values": {"electron_mass_mₑ": 9.1, "electron_masses_by_direction_mₑ": {"at 8° from a": 6.1, "along b": 8.7, "at 8° from the normal to the ab plane": 19}, "electron_density_of_states_mass_mₑ": 4.8, "effective_density_of_conduction_states_at_300_K_per_cm3": 2.6e+20, "conduction_bottom_at": "zone-boundary point k = (0, 0, 0.5)", "distance_to_the_next_conduction_band_of_its_spin_eV": 0.0, "distance_to_the_conduction_bottom_of_the_other_spin_eV": 0.78, "hole_mass_mₑ": 0.51, "hole_masses_by_direction_mₑ": {"at 7° from the normal to the ab plane": 0.38, "along b": 0.58, "at 7° from a": 0.69}, "hole_density_of_states_mass_mₑ": 0.29, "effective_density_of_valence_states_at_300_K_per_cm3": 4e+18, "valence_top_at": "zone-boundary point k = (0, 0, 0.5)", "distance_to_the_next_valence_band_of_its_spin_eV": 0.17, "distance_to_the_valence_top_of_the_other_spin_eV": 0.1}, "ground_state": {"method": "r²SCAN+rVV10", "program": "dft", "energy_above_hull_meV_per_atom": 23, "magnetic_order": "ferromagnetic"}, "notes_on_the_results": {"notes": ["Spin–orbit coupling, which is left out, takes much of r²SCAN+rVV10's gap, so the real masses may be far from these, and even several times lighter.", "The gap of these bands, 0.16 eV, is well under HSE06's, 0.78, so their edges may be other states than the real ones, or have other shapes.", "The real crystal may be a metal, without these band edges.", "The remaining notes are on the crystal's structure and ground state.", "The ground state's moments on plutonium are the spins alone, without the orbital moments that spin–orbit coupling brings. The real moments on plutonium, and their order, may be quite different, or they may vanish.", "Calculated moments can open a gap as narrow as this crystal's in one that is really a metal, as r²SCAN's do in TaSe₂, though a real gap may also be wider."]}, "run_times": {"this_property": ["r²SCAN+rVV10 single point with band energies, 6 runs (12 atoms, 144 k-points, spin-polarised): from 3.0 min (bands at 55 k-points) to 7.7 min (bands at 320 k-points) on 16 vCPUs (Intel Xeon), summing to 29 min.", "BoltzTraP2, band interpolation and Boltzmann transport (12 atoms, 10 bands, 714 irreducible k-points): 48 s on 4 vCPUs (AMD EPYC).", "Together these used 7.9 vCPU-hours."]}}